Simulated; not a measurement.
{"formula": "BaAlNbO5", "space_group": "C2/c", "property": "point defect", "of": {"defect": "Si on Al's site"}, "method": {"name": "r²SCAN supercell at one k-point, searched from several starting structures in PBEsol, relaxed in VASP, given its energies by single points in our DFT code, corrected for its size, and set against HSE06's band edges", "program": "VASP 6.6.1 for the supercells' structures, with our DFT code for their energies, our DFT code for the band edges and the permittivity, and pydefect 0.10.1 for the correction", "known_error": "Twenty donors' levels were 0.15 eV from measured ones on average, but the seven deeper than 0.1 eV were 0.4 off and the worst 1.4; formation energies were 0.5 eV off for Schottky and Frenkel pairs, nearly all in halides, and a like calculation of neutral oxygen vacancies was 0.8 eV off. All those tests but the oxygen vacancies' had VASP's energies for the supercells, and not our DFT code's. The cells weren't relaxed again in our DFT code, which would usually change the energies only slightly. A capture's relaxation and emission peak are more sensitive to that."}, "notes": ["Charges from +1 to −1 were calculated, in a supercell of 80 atoms whose images lie 10.6 Å apart. There, at one mean-value k-point, away from Γ, VASP relaxed nine defect structures with PBEsol, and then, with r²SCAN, the best at each charge that the defect held. A relaxation stops, often at its first step in the second functional, once it is predicted to gain under 4 meV more in the first or 8 meV in the second, and that gain is counted. One that runs out of steps may have up to 50 meV left. The size correction (after Kumagai and Oba) uses a static permittivity of 13 to 146 by axis.", "Only the nearest neighbours are listed, so longer bonds may be left out. In such a compound of Nb, HSE06's gap may be too wide as well as too narrow, and the levels' depths err with it. The edges' error also passes into the formation energies of charged states, and of those with a shallow or localised carrier.", "The remaining notes are on the crystal's structure and ground state.", "In a wide-gap oxide of Ti, V, Nb, Ta, Mo or W, the gap in r²SCAN is typically 0 to 15% below the measured edge of absorption, by our tests."], "caution": "Some of these results are doubtful; see the notes after them.", "values": {"host_band_gap_eV": 4.48, "stable_charges": [1, 0], "further_charges_may_be_stable": true, "transition_levels": [{"charges": "+1/0", "above_valence_band_eV": 3.96, "below_conduction_band_eV": 0.52, "kind": "electron localised at the defect"}], "formation_energy_with_fermi_level_at_valence_band_top_eV": {"+1": -3.6, "0": 0.36}, "formation_energy_with_fermi_level_in_mid_gap_eV": -1.36, "growth_for_these_energies": {"favours_the_defect": "most", "chemical_potentials_from_elements_at_0_K_eV": {"Si": -1.95, "Al": -2.58}, "in_equilibrium_with": ["the phases into which the crystal would decompose, in its place", "solid Ba₇Al₆₄O₁₀₃ from the Materials Project", "solid BaNb₂O₆ from the Materials Project", "solid Ba₅Nb₄O₁₅ from the Materials Project", "solid BaAl₂Si₂O₈ from the Materials Project", "solid Ba₉Nb₁₀O₃₀ from the Materials Project"]}, "unpaired_electrons": {"+1": 0, "0": 1}, "capture_of_a_carrier": {"charge_before": 0, "captures": "hole", "zero_phonon_line_eV": 3.96, "relaxation_energy_eV": 0.72, "mean_phonon_energy_meV": 91, "huang_rhys_factor": 7.9, "classical_barrier_to_nonradiative_capture_eV": 3.61, "emission_peak_if_radiative_eV": 3.23, "emission_width_at_300_K_eV": 0.62}}, "structure": {"cell": {"a": 7.042, "b": 9.358, "c": 7.524, "beta": 114.39}, "sites": [["Ba", "4e", 0, 0.3321, 0.25], ["Al", "4e", 0, 0.6898, 0.25], ["Nb", "4a", 0, 0, 0], ["O", "4e", 0, 0.0556, 0.25], ["O", "8f", 0.0856, 0.1989, 0.605], ["O", "8f", 0.204, 0.4281, 0.8987]], "relaxed_in": "r²SCAN", "starting_structure": "a guess, made by putting other elements into a known structure and scaling its cell"}, "ground_state": {"method": "r²SCAN", "program": "our DFT code", "energy_above_hull_meV_per_atom": 56, "magnetic_order": "none"}, "notes_on_the_results": {"notes": ["Aligned by the mean electrostatic potential, HSE06's valence-band top lies 0.74 eV below r²SCAN's, and its conduction-band bottom 0.32 eV above r²SCAN's, whose gap is 3.41 eV with the supercell's settings. Unless it is said below, a deep level stays put while those edges move, so its depth changes by that edge's shift.", "The formation energies and levels are from single points in our DFT code with r²SCAN, at the same k-point, on the structures that VASP relaxed: the perfect cell's and the defect's at a charge of +1, and also as the trapped electron distorts it. The elements' energies are our DFT code's too, as the chemical potentials are. The structures, the spins, the orbitals that decide which states count and the relaxation that follows a capture are VASP's. So are r²SCAN's own gap and band edges above, and the energy by which the perfect crystal traps a carrier, which therefore compares only roughly with the energies here.", "At the level (+1/0) the electron is localised on a single Nb (one with 6 O neighbours). Its energy is taken from the orbital that it fills, in the distorted cell with that orbital empty, since r²SCAN would spread it out, and moves with the conduction-band bottom from r²SCAN to HSE06. It isn't known whether the defect can turn negative, since no starting structure put a second electron into the first one's distortion.", "At a charge of +1, it has 4 O at 1.65 Å, where Al had 4 O at 1.79 Å. At a charge of 0 the defect has the localised electron. 60% of its orbital is on one Nb, with 22% in all on two more Nb nearby. The first Nb's 6 bonds to O, of 1.95 to 2.19 Å, lengthen by between 0.01 and 0.06 Å.", "These energies put the crystal 56 meV per atom above its competing phases of other formulas, so it is taken as level with them, which narrows the chemical potentials' range or fixes them.", "At a charge of 0 the defect can capture a hole from the valence-band top, which frees 3.96 eV. The atoms then move, by 1.7 amu^½ Å in mass-weighted distance, and give 0.72 eV to phonons, so the emission peaks at 3.23 eV. Of that relaxation, 0.36 eV is the correction for the cell's size, mostly for the ions' polarisation beyond it. The motion and its forces are only those within the cell. By the forces that set off that motion, the phonons' mean energy is 91 meV, and so the Huang–Rhys factor is 7.9. That makes the band 0.60 eV wide at half its height in the cold, and 0.62 eV at 300 K. The two states' parabolas cross 3.6 eV up, which is the classical barrier to capture without light. Any error in HSE06's gap passes into these energies. Stiff modes rule the phonons' mean energy, so the Huang–Rhys factor is a lower bound. The hole is taken from its band's edge, though by this method it first traps itself in this crystal, by 0.91 eV, which would lower the zero-phonon line by as much. In our tests in GaN, this method's emission peaks were 0.15 to 0.9 eV too low.", "At a charge of −1 the extra electrons spread widely from each of the search's usual starting structures that settled in PBEsol, whose conduction band lies too low. So three distorted starting structures were relaxed again at a k-point where that band lies 0.07 eV higher. None gave a settled structure with those electrons localised in the gap. A DX centre isn't ruled out.", "By this method an electron also traps itself in the perfect crystal, by 0.44 eV, so no more than the rest of its depth binds it to the defect.", "O₂ is taken as no richer than at 1000 K and 1 bar, and all else is at 0 K. With the Fermi level less than 3.60 eV above the valence-band top its energy is below zero, so it would form until it had pushed the Fermi level back. No growth is in equilibrium with so unstable a crystal. Its own atoms' chemical potentials are on average 0.06 eV higher than those that are used, and one element's may be many times that, which would shift the formation energies, but not the levels."]}, "run_times": {"this_property": ["Our DFT code, r²SCAN single point (16 atoms, 45 k-points): 12 s on 4 vCPUs (Intel Xeon).", "Our DFT code, HSE06 single point with band energies (16 atoms, 24 k-points, bands at 5 k-points): 64 s on 16 vCPUs (Intel Xeon).", "Our DFT code, r²SCAN single point with band energies (16 atoms, 84 k-points, bands at 4 k-points): 24 s on 4 vCPUs (Intel Xeon).", "Our DFT code, r²SCAN DFPT Γ-point phonons, permittivity and Born charges with their ground state (16 atoms, 45 k-points, further k-points of its own for the field's response): 67 s on 16 vCPUs (Intel Xeon).", "Our DFT code, r²SCAN DFPT Γ-point phonons with their ground state (16 atoms, 160 k-points): 63 s on 16 vCPUs (Intel Xeon).", "pydefect, finite-size charge corrections, 16 runs: 2 to 5 s each on 4 vCPUs (AMD EPYC), summing to 50 s.", "Our DFT code, r²SCAN single point, 3 runs (80 atoms, 1 k-point): from 26 s (charged cell) to 40 s on 4 vCPUs (Intel Xeon), summing to 92 s.", "Our DFT code, r²SCAN single point with band energies (16 atoms, 84 k-points, bands at 15 k-points): 12 s on 4 vCPUs (Intel Xeon).", "Its runs, timed or not, include those on the perfect crystal, and any on an element, but not those behind its hull of competing phases."]}}